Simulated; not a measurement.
{"formula": "La12Ni2Ir5", "space_group": "C2/m", "property": "electric field gradients and quadrupole couplings", "method": {"name": "r²SCAN", "program": "our DFT code", "known_error": "These runs use's own PAW data, which differ from the ground state's."}, "notes": ["The gradients are for atoms at rest. Vzz is the tensor's principal value of largest size. A coupling is the size of eQVzz/h, for the isotope's tabulated quadrupole moment Q (Stone, IAEA, INDC(NDS)-0833, 2021). A site's number counts its element's sites in the structure's order.", "Spin–orbit coupling is left out, which can move the gradients at and beside Ir. In our tests it moved some heavy elements' by next to nothing, and Bi's in Bi₂Se₃ by over half."], "caution": "Some of these results are doubtful; see the notes after them.", "structure": {"cell": {"a": 16.076, "b": 7.435, "c": 9.68, "beta": 106.68}, "sites": [["La", "4i", 0.0592, 0, 0.7944], ["La", "4i", 0.4945, 0, 0.2027], ["La", "8j", 0.1491, 0.2539, 0.5509], ["La", "8j", 0.1754, 0.2507, 0.1118], ["Ni", "4g", 0, 0.1786, 0], ["Ir", "2c", 0, 0, 0.5], ["Ir", "4i", 0.3025, 0, 0.6503], ["Ir", "4i", 0.3229, 0, 0.1609]], "relaxed_in": "r²SCAN", "starting_structure": "a calculated one from the Alexandria database"}, "values": {"sites": {"La1": {"Vzz_1e21_V_per_m2": -4.9, "asymmetry": 0.14, "isotope": "139La", "quadrupole_coupling_size_MHz": 24.4, "highest_NQR_line_MHz": 5.22}, "La2": {"Vzz_1e21_V_per_m2": -4.73, "asymmetry": 0.21, "isotope": "139La", "quadrupole_coupling_size_MHz": 23.6, "highest_NQR_line_MHz": 5.03}, "La3": {"Vzz_1e21_V_per_m2": -3.86, "asymmetry": 0.9, "isotope": "139La", "quadrupole_coupling_size_MHz": 19.2, "highest_NQR_line_MHz": 3.76}, "La4": {"Vzz_1e21_V_per_m2": 7.71, "asymmetry": 0.46, "isotope": "139La", "quadrupole_coupling_size_MHz": 38.4, "highest_NQR_line_MHz": 8.06}, "Ni": {"Vzz_1e21_V_per_m2": -7.59, "asymmetry": 0.73, "isotope": "61Ni", "quadrupole_coupling_size_MHz": 29.7, "highest_NQR_line_MHz": 16.1}, "Ir1": {"Vzz_1e21_V_per_m2": 24.9, "asymmetry": 0.64, "Vzz_axis": "at 13° to its shortest bond (to La)", "isotope": "191Ir", "quadrupole_coupling_size_MHz": 492, "highest_NQR_line_MHz": 262}, "Ir2": {"Vzz_1e21_V_per_m2": -12.2, "asymmetry": 0.19, "Vzz_axis": "at 86° to its shortest bond (to La)", "isotope": "191Ir", "quadrupole_coupling_size_MHz": 240, "highest_NQR_line_MHz": 121}, "Ir3": {"Vzz_1e21_V_per_m2": 32.9, "asymmetry": 0.29, "Vzz_axis": "towards a neighbouring La", "isotope": "191Ir", "quadrupole_coupling_size_MHz": 649, "highest_NQR_line_MHz": 329}}}, "ground_state": {"method": "r²SCAN", "program": "our DFT code", "energy_above_hull_meV_per_atom": 37, "magnetic_order": "none"}, "notes_on_the_results": {"notes": ["By Löwdin's projections in our DFT code, Ir1's d orbitals hold 8.06 electrons, and dxy + dx²−y² − (dxz + dyz)/2 − dz² is +0.09, with z along the axis of Vzz; Ir2's d orbitals hold 8.10 electrons, and dxy + dx²−y² − (dxz + dyz)/2 − dz² is −0.03, with z along the axis of Vzz; Ir3's d orbitals hold 8.07 electrons, and dxy + dx²−y² − (dxz + dyz)/2 − dz² is +0.07, with z along the axis of Vzz. These counts move charge from anions to cations, so they compare only between sites with like neighbours, and to about 0.03 electron. A positive imbalance makes Vzz more positive, but uneven p orbitals, which aren't counted, often outweigh it.", "The gradient at Ir1, Ir2 and Ir3 is less sure than the known error says.", "The gradient at Ni is less sure than the known error says. In our repeats of gradients over 0.3 × 10²¹ V/m² that passed our other checks, our DFT code's and VASP's sizes differed by over a quarter at 17 of 48 sites of Ni, against 4% of the sites of most other elements.", "At La1, La2, La3, La4 and Ni, a coarser mesh of k-points may change the gradient by up to a quarter, or by 0.04 × 10²¹ V/m² where it is small.", "Where the asymmetry is near 1, Vzz's sign and axis say little."]}, "run_times": {"this_property": ["Our DFT code, r²SCAN single point with electric field gradients (19 atoms, 405 k-points): 2.5 min on 16 vCPUs (Intel Xeon).", "Our DFT code, r²SCAN single point with electric field gradients on a coarser k-mesh as a check (19 atoms, 192 k-points): 2.6 min on 4 vCPUs (Intel Xeon).", "Our DFT code, r²SCAN single point (19 atoms, 192 k-points): 89 s on 16 vCPUs (Intel Xeon).", "Together these used 74 vCPU-minutes."]}}